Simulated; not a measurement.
{"formula": "Ba2GeSb4S10", "space_group": "P4_2/mbc", "property": "point defect", "of": {"defect": "interstitial H"}, "method": {"name": "HSE06 supercell at one k-point, with the atoms held where r²SCAN+rVV10 left them after a search in PBEsol, and corrected for its size", "program": "VASP 6.6.1, with our DFT code for the band gap and the permittivities, and pydefect 0.10.1 for the correction"}, "notes": ["Charges from +1 to −1 were calculated, in a supercell of 68 atoms whose images lie 11.4 Å apart. There, at one mean-value k-point, away from Γ, VASP relaxed eleven defect structures with PBEsol, and then, with r²SCAN+rVV10, the best at each charge that the defect held. A relaxation stops, often at its first step in the second functional, once it is predicted to gain under 4 meV more in the first or 8 meV in the second, and that gain is counted. One that runs out of steps may have up to 50 meV left. The size correction (after Kumagai and Oba) uses a static permittivity of 18 to 26 by axis.", "VASP then ran HSE06 on three of the defect's structures and on the perfect cell, with the atoms held. Those are the states that were stable in r²SCAN or might become so, and the hybrid hasn't tested any other charge. The valence-band top is the perfect cell's highest level, moved by r²SCAN's step from its k-point to the true top, and the gap of 1.9 eV is HSE06's by our DFT code. These values leave out spin–orbit coupling, which hardly changes the ground state's gap.", "Only its likeliest places were calculated, so a lower one may have been missed. Only the nearest neighbours are listed, so longer bonds may be left out.", "The remaining notes are on the crystal's structure and ground state.", "The gap in r²SCAN+rVV10 is typically 20 to 30% too narrow, by our tests."], "caution": "Some of these results are doubtful; see the notes after them.", "values": {"host_band_gap_eV": 1.85, "stable_charges": null, "transition_levels": [{"charges": "+1/-1", "above_valence_band_eV": null, "below_conduction_band_eV": null}]}, "structure": {"cell": {"a": 11.393, "c": 13.569}, "sites": [["Ba", "8g", 0.2334, 0.7334, 0.25], ["Ge", "4b", 0, 0, 0.25], ["Sb", "8h", 0.039, 0.845, 0], ["Sb", "8h", 0.1309, 0.4126, 0], ["S", "8h", 0.2306, 0.7437, 0], ["S", "16i", 0.0192, 0.1531, 0.3492], ["S", "16i", 0.021, 0.3185, 0.1335]], "relaxed_in": "r²SCAN+rVV10", "starting_structure": "a measured one from the Crystallography Open Database"}, "ground_state": {"method": "r²SCAN+rVV10", "program": "our DFT code", "energy_above_hull_meV_per_atom": 0, "magnetic_order": "none"}, "notes_on_the_results": {"notes": ["As the Fermi level rises through the gap, the defect's charge seems to go from +1 to −1. (+1/−1) isn't settled: at a charge of 0, the search for a trapped electron found only one that has at most a quarter of its orbital on any one atom, and whose depth this method can't give. Such a carrier can still be a small polaron that one atom shares with its neighbours. By r²SCAN or r²SCAN+rVV10, with the self-interaction taken out, most that we examined had over two thirds of their orbital on seven atoms. Whatever that state's energy, the charges +1 and −1 cross 1.45 eV above the valence-band top and 0.40 eV below the conduction-band bottom, so the donor level is at least that deep. The charge of −1 may not be stable at all, since the state at a charge of 0 may lie lower.", "Counting from the valence-band top, the study from r²SCAN+rVV10's energies, in the same gap, has (+1/−1) unsettled at 1.41 eV.", "At a charge of +1, it has 1 S at 1.38 Å. At a charge of −1, it has 1 S at 1.34 Å.", "In r²SCAN+rVV10 the lowest state at a charge of −1 came from the proton's own structure, and lies 0.66 eV below the best from the other starting structures. From +1 to that state the H stays bonded to S, and one Sb–S bond lengthens from 2.51 to 3.12 Å."], "on_the_method": {"known_error": "This sort of defect wasn't checked systematically, but donors' levels deeper than 0.1 eV were 0.3 eV from measured ones on average, and anion vacancies' 0.5 eV."}}, "run_times": {"this_property": ["Our DFT code, r²SCAN single point, 2 runs (68 atoms): 13 s (8 k-points) and 27 s (36 k-points) on 16 vCPUs (AMD EPYC).", "Our DFT code, r²SCAN single point with band energies, 3 runs (68 atoms): from 19 s (8 k-points, bands at 3 k-points) to 44 s (8 k-points, bands at 21 k-points) on 16 vCPUs (AMD EPYC), summing to 94 s.", "Our DFT code, HSE06 single point (68 atoms, 2 k-points): 6.5 min on 32 vCPUs (AMD EPYC).", "Our DFT code, r²SCAN DFPT Γ-point phonons, permittivity and Born charges with their ground state (68 atoms, 3×3×3 k-mesh, further k-points of its own for the field's response): 12 min on 16 vCPUs (AMD EPYC).", "pydefect, finite-size charge corrections, 23 runs: 2 to 5 s each on 4 vCPUs, summing to 65 s.", "Its runs, timed or not, include those on the perfect crystal, and the semilocal search for the defect's structures."]}}